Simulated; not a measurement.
{"formula": "HfSnO4", "space_group": "I4_1md", "property": "band gap", "method": {"name": "HSE06, without phonons or spin–orbit coupling, but for the values that name the coupling", "program": "dft"}, "notes": ["The change that spin–orbit coupling makes to the gap is from HSE06 made self-consistent with it."], "caution": "The crystal's structure or ground state is in some doubt; see the notes after the results.", "values": {"band_gap_eV": 4.06, "gap_type": "direct", "valence_top_at": "Γ", "conduction_bottom_at": "Γ", "least_direct_gap_eV": 4.06, "band_gap_with_spin_orbit_eV": 4.07, "least_direct_gap_with_spin_orbit_eV": 4.07}, "structure": {"cell": {"a": 6.788, "c": 6.439}, "sites": [["Hf", "4a", 0, 0, 0], ["Sn", "4a", 0, 0, 0.4966], ["O", "8b", 0, 0.1952, 0.7461], ["O", "8b", 0, 0.1949, 0.25]], "relaxed_in": "r²SCAN", "starting_structure": "a calculated one from the Alexandria database"}, "ground_state": {"method": "r²SCAN", "program": "dft", "energy_above_hull_meV_per_atom": 50, "band_gap_eV": 3.02, "band_gap_with_spin_orbit_eV": 3.02, "magnetic_order": "none"}, "notes_on_the_results": {"notes": ["The remaining notes are on the crystal's structure and ground state.", "Learned potentials relaxed some other structures of this formula and put them higher, and DFT didn't calculate them, so one may still be lower."], "on_the_method": {"known_error": "In our tests on crystals other than halides to which it gave 4 to 6 eV, HSE06 missed 14 measured band gaps by 0.4 eV on average, nearly always too narrow, and 28 edges of absorption by as much, either way."}}, "run_times": {"this_property": ["HSE06 single point, 2 runs (12 atoms): 8 s (3×3×3 k-mesh) and 13 s (32 k-points) on 16 vCPUs (AMD EPYC).", "HSE06+SOC single point (12 atoms, 3×3×3 k-mesh): 50 s on 16 vCPUs (AMD EPYC).", "Together these used 19 vCPU-minutes."]}}